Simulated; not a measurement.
{"formula": "InNbO4", "space_group": "P2/c", "property": "the elastic constants, and the bulk, shear and Young's moduli", "method": {"name": "small strains, starting from the crystal as relaxed in SCAN", "program": "VASP 6.6.1", "run_in": "SCAN", "as_run": ["VASP strained the relaxed crystal, in SCAN."], "in_general": "The cell is strained slightly along each independent direction, its atoms are relaxed, and the elastic constants are read from the stresses, in the ground state's own method and magnetic order. The moduli are Hill's means for a dense polycrystal at 0 K. They say how a perfect crystal gives at first, and nothing of when it yields or breaks. Our DFT code, VASP or ABINIT gives the forces and stresses, and our own scripts fit the constants to them. Outside our DFT code they also relax the atoms, and they correct VASP's stress for its cutoff."}, "notes": ["VASP strained the relaxed crystal, in SCAN."], "structure": {"cell": {"a": 4.85, "b": 5.789, "c": 5.144, "beta": 90.98}, "sites": [["In", "2e", 0, 0.182, 0.25], ["Nb", "2f", 0.5, 0.6791, 0.25], ["O", "4g", 0.2406, 0.1177, 0.5987], ["O", "4g", 0.2849, 0.398, 0.0614]], "relaxed_in": "SCAN", "starting_structure": "a measured one from the Crystallography Open Database"}, "values": {"bulk_modulus_in_GPa": 180, "shear_modulus_in_GPa": 70, "Young's_modulus_in_GPa": 186}, "notes_on_the_results": {"notes": ["Elastic constants in GPa (atoms relaxed under strains of about 1%, x along a and y in the plane of a and b): C₁₁ = 275, C₁₂ = 152, C₁₃ = 151, C₂₂ = 246, C₂₃ = 106, C₃₃ = 290, C₄₄ = 73.6, C₅₅ = 90.9, C₆₆ = 65.0, C₁₅ = −1.1, C₂₅ = −8.5, C₃₅ = 22.8, C₄₆ = −15.8.", "A polycrystal, by Hill's mean: bulk modulus 180 GPa, shear modulus 70.0 GPa, Young's modulus 186 GPa, Poisson's ratio 0.33."]}, "run_times": {"this_calculation": ["The learned potential PET-OMat, finite-difference Hessian to precondition DFT's relaxation, 9 runs (12 atoms): 8 to 13 s each on 4 vCPUs (AMD EPYC), summing to 1.8 min.", "VASP, SCAN relaxation in a fixed cell for the elastic constants, 9 runs (12 atoms, 128 k-points): from 5.5 min (3 steps) to 14 min (6 steps) on 16 vCPUs, summing to 87 min.", "Together these used 23 vCPU-hours."]}}